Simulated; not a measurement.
{"formula": "Fe4RhIr3", "space_group": "Pmmm", "property": "electric field gradients and quadrupole couplings", "method": {"name": "r²SCAN", "program": "dft", "known_error": "These runs use the DFT code's usual PAW data, as the ground state did."}, "notes": ["The gradients are for atoms at rest. Vzz is the tensor's principal value of largest size. A coupling is the size of eQVzz/h, for the isotope's tabulated quadrupole moment Q (Stone, IAEA, INDC(NDS)-0833, 2021). A site's number counts its element's sites in the structure's order.", "Spin–orbit coupling is left out, which can move the gradients at and beside Ir. In our tests it moved some heavy elements' by next to nothing, and Bi's in Bi₂Se₃ by over half.", "The gradients are those of the magnetic state, whose order, uneven filling of the orbitals or slight distortion can give a site a gradient or an asymmetry that the structure's symmetry forbids. Where it makes a site's atoms differ, the largest is given. An NQR line leaves out the hyperfine field of that order, which would split it.", "The remaining notes are on the crystal's structure and ground state.", "r²SCAN puts the magnetic metals Cr, Fe and Co too low in energy beside many of their compounds, so one that has been made can seem unstable, most of all where that element is among its competing phases.", "r²SCAN can give a metal moments that are too large, or that the real one lacks, and can choose the wrong order."], "caution": "Some of these results are doubtful; see the notes after them.", "structure": {"cell": {"a": 2.994, "b": 4.221, "c": 8.439}, "sites": [["Fe", "1a", 0, 0, 0], ["Fe", "1c", 0, 0, 0.5], ["Fe", "2r", 0, 0.5, 0.2494], ["Rh", "1f", 0.5, 0.5, 0], ["Ir", "1h", 0.5, 0.5, 0.5], ["Ir", "2s", 0.5, 0, 0.2492]], "relaxed_in": "r²SCAN", "starting_structure": "a calculated one from the Alexandria database"}, "values": {"sites": {"Fe1": {"Vzz_1e21_V_per_m2": 1.58, "asymmetry": 0.68}, "Fe2": {"Vzz_1e21_V_per_m2": 0.07, "asymmetry": 0.62}, "Fe3": {"Vzz_1e21_V_per_m2": 0.84, "asymmetry": 0.62}, "Rh": {"Vzz_1e21_V_per_m2": -1.86, "asymmetry": 0.18}, "Ir1": {"Vzz_1e21_V_per_m2": 1.82, "asymmetry": 0.51, "Vzz_axis": "along a", "isotope": "191Ir", "quadrupole_coupling_size_MHz": 35.9, "highest_NQR_line_MHz": 18.7}, "Ir2": {"Vzz_1e21_V_per_m2": 1.07, "asymmetry": 0.02, "Vzz_axis": "along a", "isotope": "191Ir", "quadrupole_coupling_size_MHz": 21.0, "highest_NQR_line_MHz": 10.5}}}, "ground_state": {"method": "r²SCAN", "program": "dft", "energy_above_hull_meV_per_atom": 3, "magnetic_order": "antiferromagnetic"}, "notes_on_the_results": {"notes": ["By Löwdin's projections in the DFT code, Ir1's d orbitals hold 8.14 electrons, and dxy + dx²−y² − (dxz + dyz)/2 − dz² is +0.02, with z along the axis of Vzz; Ir2's d orbitals hold 8.14 electrons, and dxy + dx²−y² − (dxz + dyz)/2 − dz² is +0.02, with z along the axis of Vzz. These counts move charge from anions to cations, so they compare only between sites with like neighbours, and to about 0.03 electron. A positive imbalance makes Vzz more positive, but uneven p orbitals, which aren't counted, often outweigh it.", "The gradient at Ir1 and Ir2 is less sure than the known error says.", "At Fe1, Fe2, Fe3 and Rh, a coarser mesh of k-points may change the gradient by up to a quarter, or by 0.04 × 10²¹ V/m² where it is small.", "The remaining notes are on the crystal's structure and ground state.", "The crystal's relaxation moved far from the starting structure."]}, "run_times": {"this_property": ["r²SCAN single point with electric field gradients (16 atoms, 880 k-points, spin-polarised): 4.2 min on 16 vCPUs (Intel Xeon).", "r²SCAN single point with electric field gradients on a coarser k-mesh as a check (16 atoms, 420 k-points, spin-polarised): 66 s on 16 vCPUs (Intel Xeon).", "r²SCAN single point (16 atoms, 420 k-points, spin-polarised): 35 s on 16 vCPUs (AMD EPYC).", "Together these used 95 vCPU-minutes."]}}